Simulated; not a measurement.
{"material": "amorphous SiO₂/largely crystalline HfO₂ with an oxide layer of 75% Tb and 25% Pr", "family": "dipole layers between amorphous silica and largely crystalline hafnia", "design": {"dopant": "Pr", "codopant": "Tb", "share": 75}, "added_cations_1e14_per_cm2": {"Pr": 1.81, "Tb": 5.44}, "method": "Learned potentials made this structure. NEP89 quenched the two films, and PET-MAD relaxed them, and then, with every mass set to 25 u, melted the middle of the stack at 5000 K, held it at 3200 K for 4.5 ps, cooled it to 1400 K in 9 ps and then to 100 K, and relaxed it. r²SCAN in our DFT code at 500 eV (PAW, Γ point, dipole correction) then relaxed it for up to 12 steps, towards 0.12 eV/Å. Atoms tagged 0 stayed where the potentials put them, and those tagged 2 moved as one body. The undoped stacks' and crystalline oxides' values were calculated beforehand in our DFT code, with the same PAW files. A threshold shift is the vacuum step of a blank, which is the same stack with a layer of HfO₂, less this stack's. The learned potential is poor for open 4f shells, so it melted La in place of Pr, and only the DFT relaxation tells the two apart. There Pr is trivalent, with its 4f electrons held in the core, so their levels are left out of the gap. The learned potential is poor for open 4f shells, so it melted Y in place of Tb, and only the DFT relaxation tells the two apart. There Tb is trivalent, with its 4f electrons held in the core, so their levels are left out of the gap.", "check_against_measurements": "This method missed its check: for six elements, differences between mean shifts were 0.32 V off, where 0.25 was allowed and predicting no change gives 0.44. That supports a large change's direction, and not its size. The other quantities are unchecked. No measured shift was compared for Pr. No measured shift was compared for Tb.", "limits": "There is no silicon channel, gate metal or fixed charge, and the layer was put at the interface by hand. The potentials have no explicit long-range electrostatics. PET-MAD's energies favour large dipoles more than r²SCAN's do, so it probably exaggerates differences between layers. The slab's free faces can set its gap. The melt's height is fixed by an assumed volume for each oxide, which the added thickness mostly repeats.", "note": "This is one small glass. Its step scatters from glass to glass by 0.6 to 1.2 V, depending on the layer, so only the mean of many is a prediction. A state's shares are as our DFT code divides it among the atoms, and another division would give other shares.", "caution": "Some of these results are doubtful; see the notes after them.", "zero_of_the_shifts": "The blank only adds HfO₂ to HfO₂, which should shift nothing, yet its vacuum step lies 0.26 ± 0.05 V from that of the stack with no layer, for an unknown cause. So the zero of these shifts is unsure by about that much, and those from the blank were mostly more negative than the measured ones.", "threshold_shift_of_all_cells_V": {"mean": -0.464, "standard_error": 0.074, "cells": 128, "mean_from_the_stack_with_no_layer": -0.199}, "r2SCAN": {"vacuum_step_hafnia_less_silica_eV": -0.926, "slab_gap_eV": 4.077, "highest_filled_state_shares": {"O": 0.95, "Si": 0.0, "Hf": 0.03, "Tb": 0.01, "Pr": 0.01}, "lowest_empty_state_shares": {"O": 0.51, "Si": 0.04, "Hf": 0.08, "Tb": 0.11, "Pr": 0.26}, "threshold_shift_V": -0.04, "largest_force_left_eV_per_angstrom": 2.877, "dopants": {"Pr": {"effective_coordination_number": 5.1, "oxygen_bond_angstrom": 2.435, "share_of_its_oxygens_on_Si": 0.45, "share_of_its_oxygens_on_Hf": 0.73}, "Tb": {"effective_coordination_number": 5.28, "oxygen_bond_angstrom": 2.26, "share_of_its_oxygens_on_Si": 0.46, "share_of_its_oxygens_on_Hf": 0.54}}, "Si_O_Si_bridges": 42, "oxygens_on_one_Si": 12, "O_O_bonds": 0}, "HSE06_on_that_structure": {"vacuum_step_hafnia_less_silica_eV": -1.002, "slab_gap_eV": 5.083}, "structure_from_the_learned_potentials": {"cell_angstrom": [10.5, 10.5, 29.0], "elements": "O Si Si Si O O O Si O O O O O O O Si O O Si Si O O Si O O Si O O Si O Si O Si O Si O O O Si O O O O O Si Si O O O Si O O O O Si O O Si O O O O O Si O Si O Si Si Si O O O O Hf O O O Hf Hf O Hf O Hf Hf O O Hf O O O O Hf O O O O Hf Hf O O O Hf O O Hf O O O O Hf O Hf Hf O O Hf Hf Hf O O O O O O O O O Hf O O Hf Hf Hf Hf O O O O Hf O O O O Tb Tb O O Tb Tb O O O O O Tb Tb O O Pr Pr O O O", "tags": "00010101100101010011101101110001011110000001000010010101011110101100010112121211111222221212111212222222112122211212121121221211112122121122211111111111111111111111", "positions_angstrom": [[7.743, 0.365, 5.448], [9.655, 6.299, 8.066], [7.18, 1.645, 6.323], [8.794, 6.61, 11.127], [1.966, 5.513, 5.65], [2.44, 3.426, 9.531], [10.245, 7.582, 7.281], [2.118, 9.114, 10.204], [2.951, 3.266, 12.926], [6.762, 8.245, 5.253], [7.498, 1.3, 7.901], [1.445, 1.558, 11.161], [8.402, 5.485, 7.416], [4.803, 7.678, 11.841], [0.429, 5.288, 7.988], [8.478, 2.481, 12.805], [3.124, 0.401, 6.674], [3.268, 7.054, 7.412], [10.221, 9.077, 12.018], [2.396, 4.72, 12.556], [9.004, 5.022, 11.248], [9.973, 4.476, 5.696], [3.857, 6.771, 10.857], [9.849, 7.46, 12.034], [5.882, 6.712, 7.241], [10.262, 4.032, 11.306], [7.299, 6.856, 11.816], [7.316, 10.089, 9.97], [1.796, 0.036, 7.544], [5.55, 1.588, 6.123], [4.544, 6.226, 7.999], [0.545, 9.283, 10.626], [3.195, 3.532, 8.09], [9.099, 6.847, 9.525], [9.394, 1.923, 15.531], [8.55, 1.567, 14.147], [10.406, 3.195, 9.941], [1.057, 1.199, 8.438], [6.973, 10.341, 8.45], [4.412, 6.795, 5.114], [4.245, 4.676, 7.616], [9.366, 8.758, 5.262], [4.045, 2.17, 8.199], [3.642, 5.369, 11.678], [7.913, 9.271, 5.842], [8.308, 4.665, 6.019], [7.144, 5.593, 5.215], [2.264, 9.379, 8.589], [8.859, 3.327, 16.246], [2.872, 6.86, 5.834], [5.365, 10.351, 8.092], [4.752, 6.395, 9.575], [7.734, 9.245, 7.491], [2.503, 7.508, 10.456], [6.051, 6.814, 5.629], [2.274, 5.544, 13.979], [7.751, 3.126, 5.993], [7.645, 0.22, 11.425], [8.656, 9.639, 12.107], [3.134, 9.902, 11.16], [6.273, 0.524, 12.178], [1.903, 3.441, 7.078], [9.976, 3.174, 12.686], [0.908, 4.65, 6.556], [1.073, 4.897, 11.69], [6.051, 7.166, 12.85], [0.64, 10.018, 6.573], [0.274, 8.526, 6.082], [4.538, 0.976, 7.241], [1.252, 2.246, 9.742], [1.712, 7.989, 5.444], [8.441, 1.624, 11.418], [6.337, 2.068, 18.052], [2.283, 5.704, 22.065], [10.185, 2.18, 19.787], [10.256, 2.209, 21.858], [8.713, 5.86, 17.96], [2.284, 9.205, 22.068], [4.976, 2.186, 19.678], [4.952, 5.526, 19.806], [6.232, 3.906, 20.159], [9.994, 5.723, 19.638], [9.678, 7.0, 15.26], [3.75, 9.203, 23.465], [6.414, 0.46, 22.363], [7.529, 2.212, 22.066], [5.001, 5.71, 21.881], [6.414, 7.458, 22.364], [1.043, 2.208, 18.281], [5.044, 0.457, 23.838], [6.039, 5.701, 18.142], [7.86, 3.96, 23.882], [10.029, 9.227, 19.573], [0.797, 5.694, 18.042], [0.961, 4.036, 20.189], [7.526, 9.21, 22.068], [1.017, 9.264, 18.13], [3.749, 2.203, 23.465], [9.006, 2.209, 23.446], [10.299, 7.459, 23.813], [7.858, 0.461, 23.881], [10.255, 5.708, 21.858], [3.748, 5.704, 23.463], [5.001, 9.209, 21.882], [0.962, 7.448, 20.05], [2.262, 0.507, 18.372], [2.601, 7.453, 23.882], [8.89, 7.469, 19.936], [2.602, 3.954, 23.881], [5.045, 7.455, 23.839], [1.17, 0.454, 22.346], [3.217, 5.879, 18.882], [2.07, 7.42, 18.215], [1.17, 3.954, 22.343], [3.604, 2.331, 18.008], [2.601, 0.453, 23.886], [3.633, 5.391, 15.43], [9.006, 5.708, 23.446], [2.307, 3.959, 18.569], [3.355, 10.452, 16.817], [10.3, 3.955, 23.814], [0.478, 9.753, 13.258], [10.297, 0.458, 23.814], [5.045, 3.957, 23.84], [5.969, 7.421, 20.18], [5.002, 2.21, 21.882], [6.872, 7.7, 16.418], [3.675, 0.774, 14.081], [4.953, 9.372, 19.892], [3.637, 8.531, 18.69], [2.284, 2.202, 22.068], [7.411, 7.387, 18.355], [1.169, 7.455, 22.344], [9.005, 9.208, 23.446], [7.465, 0.308, 17.831], [7.528, 5.709, 22.067], [8.942, 0.672, 16.478], [9.017, 3.805, 19.517], [7.86, 7.458, 23.88], [6.414, 3.959, 22.364], [10.255, 9.208, 21.858], [4.839, 3.74, 15.187], [0.891, 0.393, 20.201], [6.19, 0.508, 20.252], [7.482, 4.018, 17.986], [4.917, 8.786, 16.529], [3.736, 3.796, 20.02], [7.256, 3.482, 12.918], [4.603, 9.91, 12.691], [1.588, 1.282, 13.282], [0.444, 2.065, 15.117], [8.694, 9.017, 17.951], [8.929, 0.663, 19.36], [6.187, 0.115, 16.144], [3.283, 7.152, 16.363], [5.233, 3.822, 13.043], [4.555, 1.614, 16.0], [6.18, 9.243, 18.338], [6.195, 8.48, 13.782], [8.458, 8.786, 15.116], [10.49, 5.113, 15.777], [3.665, 0.496, 19.817], [2.403, 4.4, 16.529], [5.436, 5.918, 13.691]]}, "structure_after_r2SCAN": {"cell_angstrom": [10.5, 10.5, 29.0], "elements": "O Si Si Si O O O Si O O O O O O O Si O O Si Si O O Si O O Si O O Si O Si O Si O Si O O O Si O O O O O Si Si O O O Si O O O O Si O O Si O O O O O Si O Si O Si Si Si O O O O Hf O O O Hf Hf O Hf O Hf Hf O O Hf O O O O Hf O O O O Hf Hf O O O Hf O O Hf O O O O Hf O Hf Hf O O Hf Hf Hf O O O O O O O O O Hf O O Hf Hf Hf Hf O O O O Hf O O O O Tb Tb O O Tb Tb O O O O O Tb Tb O O Pr Pr O O O", "tags": "00010101100101010011101101110001011110000001000010010101011110101100010112121211111222221212111212222222112122211212121121221211112122121122211111111111111111111111", "positions_angstrom": [[7.743, 0.365, 5.448], [9.655, 6.299, 8.066], [7.18, 1.645, 6.323], [8.822, 6.471, 11.138], [1.966, 5.513, 5.65], [2.434, 3.398, 9.518], [10.245, 7.582, 7.281], [2.194, 9.038, 10.21], [3.224, 2.878, 12.55], [6.762, 8.245, 5.253], [7.498, 1.3, 7.901], [1.466, 1.38, 11.049], [8.402, 5.485, 7.416], [4.75, 7.33, 11.899], [0.429, 5.288, 7.988], [8.762, 2.315, 12.89], [3.124, 0.401, 6.674], [3.268, 7.054, 7.412], [10.283, 8.901, 12.048], [2.672, 4.371, 12.37], [9.121, 4.92, 11.319], [9.973, 4.476, 5.696], [3.846, 6.582, 10.78], [9.837, 7.313, 12.12], [5.882, 6.712, 7.241], [10.396, 3.955, 11.385], [7.287, 6.676, 11.679], [7.289, 10.12, 9.981], [1.796, 0.036, 7.544], [5.55, 1.588, 6.123], [4.544, 6.226, 7.999], [0.641, 9.157, 10.696], [3.195, 3.532, 8.09], [9.151, 6.783, 9.554], [10.003, 1.324, 15.326], [8.991, 1.198, 14.031], [10.454, 3.155, 9.994], [1.057, 1.199, 8.438], [6.973, 10.341, 8.45], [4.412, 6.795, 5.114], [4.245, 4.676, 7.616], [9.366, 8.758, 5.262], [4.045, 2.17, 8.199], [3.66, 5.11, 11.334], [7.913, 9.271, 5.842], [8.308, 4.665, 6.019], [7.144, 5.593, 5.215], [2.264, 9.379, 8.589], [9.609, 2.688, 16.144], [2.872, 6.86, 5.834], [5.365, 10.351, 8.092], [4.838, 6.484, 9.526], [7.734, 9.245, 7.491], [2.555, 7.439, 10.389], [6.051, 6.814, 5.629], [2.682, 4.968, 13.9], [7.751, 3.126, 5.993], [7.849, 0.203, 11.38], [8.791, 9.55, 11.947], [3.211, 9.789, 11.256], [6.484, 0.534, 12.19], [1.903, 3.441, 7.078], [10.184, 3.112, 12.776], [0.908, 4.65, 6.556], [1.236, 4.748, 11.76], [6.039, 6.648, 12.766], [0.64, 10.018, 6.573], [0.274, 8.526, 6.082], [4.538, 0.976, 7.241], [1.263, 2.215, 9.723], [1.712, 7.989, 5.444], [8.661, 1.586, 11.408], [7.085, 1.371, 17.787], [3.12, 4.948, 21.761], [11.032, 1.431, 19.486], [11.093, 1.453, 21.555], [9.554, 5.134, 17.683], [3.121, 8.448, 21.764], [5.768, 1.459, 19.428], [5.714, 4.847, 19.489], [7.043, 3.208, 19.855], [10.786, 4.992, 19.401], [11.914, 6.729, 16.212], [4.586, 8.447, 23.162], [7.251, -0.296, 22.06], [8.366, 1.455, 21.762], [5.838, 4.953, 21.578], [7.251, 6.702, 22.06], [1.877, 1.413, 17.995], [5.881, -0.299, 23.534], [6.838, 5.054, 17.831], [8.697, 3.204, 23.578], [10.864, 8.483, 19.33], [1.622, 4.759, 17.918], [1.8, 3.216, 19.956], [8.363, 8.454, 21.765], [1.702, 8.607, 17.764], [4.586, 1.447, 23.162], [9.843, 1.452, 23.142], [11.136, 6.702, 23.509], [8.695, -0.295, 23.577], [11.092, 4.951, 21.555], [4.585, 4.947, 23.16], [5.838, 8.453, 21.579], [1.699, 6.732, 19.663], [3.115, -0.342, 18.132], [3.438, 6.697, 23.578], [9.642, 6.734, 19.67], [3.438, 3.197, 23.578], [5.882, 6.699, 23.535], [2.007, -0.303, 22.043], [3.996, 5.21, 18.554], [2.722, 6.695, 17.674], [2.006, 3.197, 22.04], [4.388, 1.582, 17.814], [3.438, -0.303, 23.583], [4.303, 4.736, 15.118], [9.843, 4.951, 23.142], [3.102, 3.243, 18.349], [4.216, 9.665, 16.522], [11.137, 3.199, 23.511], [0.577, 9.369, 13.366], [11.134, -0.298, 23.51], [5.882, 3.201, 23.536], [6.744, 6.691, 19.897], [5.839, 1.454, 21.579], [8.088, 7.049, 16.034], [4.298, 0.656, 13.791], [5.669, 8.579, 19.553], [4.08, 7.92, 18.588], [3.121, 1.446, 21.764], [8.242, 6.655, 18.055], [2.006, 6.698, 22.04], [9.842, 8.452, 23.142], [8.168, -0.427, 17.674], [8.365, 4.953, 21.763], [9.724, 0.008, 16.251], [9.856, 3.063, 19.26], [8.696, 6.702, 23.577], [7.251, 3.203, 22.061], [11.092, 8.452, 21.555], [5.418, 3.041, 15.024], [1.729, -0.378, 19.925], [7.023, -0.291, 19.87], [8.24, 3.319, 17.807], [5.947, 8.036, 15.967], [4.562, 3.106, 19.76], [7.534, 3.252, 13.14], [4.99, 9.542, 12.552], [2.106, 0.879, 13.007], [1.02, 1.548, 14.829], [9.493, 8.36, 17.762], [9.743, -0.047, 19.115], [7.009, -0.502, 15.938], [4.271, 6.428, 16.127], [5.519, 2.581, 12.917], [5.379, 0.968, 15.95], [6.896, 8.407, 17.983], [6.138, 7.921, 13.777], [10.29, 8.148, 15.558], [11.484, 4.265, 15.699], [4.5, -0.205, 19.605], [3.099, 3.651, 16.269], [5.576, 5.234, 13.372]]}, "notes_on_the_results": {"known_limit": "Where our DFT code holds a lanthanide's 4f shell in the core, it uses pslibrary's PAW files with an added f projector. That projector was set by agreement with VASP, so a repeat in VASP isn't wholly independent. "}, "run_times": ["melt and quench of 2 cells with the learned potential PET-MAD, 64 runs (164 atoms): 2,642 to 5,636 s each on 4 vCPUs (AMD EPYC, Intel Xeon).", "r²SCAN relaxation in our DFT code, 128 runs (164 atoms): 145 to 1,518 s each on 16 vCPUs (AMD EPYC, Intel Xeon).", "HSE06 single point in our DFT code, 4 runs (164 atoms): 459 to 726 s each on 16 vCPUs (AMD EPYC)."]}